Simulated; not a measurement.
{"formula": "TiN", "space_group": "Fm-3m", "property": "sound speeds, the Debye temperature, and rough estimates of the thermal conductivity", "method": {"name": "Christoffel's equation for sound, starting from the crystal as relaxed in r²SCAN+rVV10", "program": "dft", "run_in": "r²SCAN+rVV10", "by_quantity": ["Debye temperature, longitudinal speed of sound, transverse speed of sound: r²SCAN+rVV10, from the elastic constants"], "in_general": "The elastic constants, from strained cells in the ground state's own method, give the speeds and the Debye temperature. Cahill's model gives the conductivity of a glass, and Slack's formula a rough one for the crystal, with no scattering calculated and the anharmonicity guessed from Poisson's ratio. In our test on 51 measured crystals, with r²SCAN's elastic constants, Slack's was typically off by a factor of 2.6, either way. The ground state's own program gives the stresses. Our own scripts fit the elastic constants to them, and apply the published formulas."}, "values": {"longitudinal_sound_speed_of_a_polycrystal_in_km/s": 10.29, "shear_sound_speed_of_a_polycrystal_in_km/s": 6.14, "Debye_mean_of_the_sound_speeds_in_km/s": 6.78, "highest_sound_speed_in_any_direction_in_km/s": 10.82, "lowest_sound_speed_in_any_direction_in_km/s": 5.74, "acoustic_impedance_of_a_polycrystal_in_MRayl": 56.1, "Debye_temperature_from_the_elastic_constants_in_K": 956, "least_lattice_thermal_conductivity_at_300_K_by_Cahill's_model_in_W/(m_K)": 1.72, "lattice_thermal_conductivity_at_300_K_by_Slack's_formula_in_W/(m_K)": null}, "structure": {"cell": {"a": 4.225}, "sites": [["Ti", "4a", 0, 0, 0], ["N", "4b", 0.5, 0.5, 0.5]], "relaxed_in": "r²SCAN+rVV10", "starting_structure": "a measured one from the Crystallography Open Database"}, "notes_on_the_results": {"notes": ["Sound, from the elastic constants by the DFT code's r²SCAN+rVV10: in a polycrystal 10.29 km/s lengthwise and 6.14 in shear, from a bulk modulus of 303 GPa, a shear modulus of 206 GPa and a density of 5.45 g/cm³. Its acoustic impedance is 56.1 MRayl.", "The three waves' speeds in km/s are 10.82, 5.74 and 5.74 along a. Over all directions they range from 5.74 to 10.82.", "Debye temperature: 956 K, from a mean speed of 6.78 km/s, which is over the single crystal's directions and weights the slowest waves most.", "Cahill's model gives 1.72 W/(m K) at 300 K for the conductivity that its lattice would have as a glass, which is roughly the least that it could have.", "In r²SCAN+rVV10 it is a metal, whose electrons carry and scatter heat, so Slack's estimate is left out."]}, "run_times": {"this_calculation": ["r²SCAN+rVV10 relaxation in a fixed cell for the elastic constants, 2 runs (2 atoms, 27×27×27 k-mesh, 1 step): 5 to 10 s each on 16 vCPUs."]}}